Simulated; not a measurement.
{"formula": "K2PbCl2F2", "space_group": "I4/mmm", "property": "spin–orbit splittings at the band edges", "method": {"name": "r²SCAN with spin–orbit coupling", "program": "dft", "known_error": "In our tests on 11 semiconductors with no atom heavier than tellurium, r²SCAN's split-off energies were typically 5% under the measured ones (in Carrier and Wei, arXiv:cond-mat/0403409), while its gaps are usually too narrow, and its spin splittings have had only one test against measurement (Sakano et al., arXiv:1205.3005)."}, "notes": ["The bands, and so the gap, were made self-consistent with spin–orbit coupling, with no atom moved.", "The crystal has an inversion, which with time reversal keeps every level twofold, so no band's spins are split.", "Coordinates of k are in the reciprocal axes of the conventional cell.", "The remaining notes are on the crystal's structure and ground state.", "Without spin–orbit coupling, the gap in r²SCAN+rVV10 of a halide of Tl or Pb is typically about 10% too narrow.", "With spin–orbit coupling a gap in r²SCAN+rVV10 is usually too narrow, so it needn't be nearer the real one than the gap without."], "values": {"r²SCAN_gap_without_the_coupling_eV": 3.76, "r²SCAN_gap_with_the_coupling_eV": 2.84, "valence_top_at": "zone-boundary point k = (0.5, 0.5, 0)", "conduction_bottom_at": "zone-boundary point k = (0.5, 0.5, 0)", "valence_spin_splitting_meV": 0, "valence_spin_splitting_coefficient_α_eV_Å": 0, "conduction_spin_splitting_meV": 0, "conduction_spin_splitting_coefficient_α_eV_Å": 0}, "structure": {"cell": {"a": 4.716, "c": 16.281}, "sites": [["K", "4e", 0, 0, 0.3646], ["Pb", "2a", 0, 0, 0], ["Cl", "4e", 0, 0, 0.1758], ["F", "4c", 0, 0.5, 0]], "relaxed_in": "r²SCAN+rVV10", "starting_structure": "a calculated one from the Alexandria database"}, "ground_state": {"method": "r²SCAN+rVV10", "program": "dft", "energy_above_hull_meV_per_atom": 91, "magnetic_order": "none"}, "notes_on_the_results": {"notes": ["Without the coupling, the conduction edge at the zone-boundary point k = (0.5, 0.5, 0) has three levels within 814 meV. With it, the second pair of levels there lies 1.40 eV higher than the first, and the third 1.94 eV higher. The closest fit to one threefold level has a split-off energy of 1.57 eV. That doesn't count as a value, since levels so far apart may be unrelated, and fit by chance.", "Without the coupling, the valence edge isn't a threefold level that lies clear of the other bands, so it gets no split-off energy."]}, "run_times": {"this_property": ["r²SCAN single point, 2 runs (7 atoms): 10 s (75 k-points) and 16 s (243 k-points) on 4 vCPUs (Intel Xeon).", "r²SCAN single point with band energies, 2 runs (7 atoms, 75 k-points): 11 s (bands at 40 k-points) and 11 s (bands at 8 k-points) on 4 vCPUs (Intel Xeon).", "r²SCAN+SOC single point with band energies (7 atoms, 75 k-points, with a search for the band edges over many further k-points): 16 s on 16 vCPUs (Intel Xeon).", "Together these used 7.5 vCPU-minutes."]}}